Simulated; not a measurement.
{"formula": "Al5O3N3", "space_group": "Pmm2", "property": "Seebeck coefficient against doping and temperature", "of": {"carriers": "holes"}, "method": {"name": "Boltzmann equation at a constant relaxation time, on HSE06's bands with spin–orbit coupling, as our own script fitted them to its levels and r²SCAN's", "program": "The DFT code and BoltzTraP2 26.3.1", "known_error": "In our only tests with gaps over 1 eV in r²SCAN, on three oxides and TiCoSb, whose gaps reach 2.2 eV, it fell short of all 14 measured coefficients, typically by a third. Our checks add no k-points between the lines that a note describes, so a value can occasionally be off by several times what they show, above all where many bands cross near an edge, as in a supercell."}, "notes": ["Each mass is that of one parabolic band with as many holes and the same conductivity or Seebeck coefficient.", "While one sign of carrier conducts, the coefficient depends on how the relaxation time changes with energy, and not on its length. The second set of values has scattering in proportion to the density of states, which in doped crystals missed measurements by more, nearly always falling short, and sometimes had the wrong sign.", "The highest power factor is sought among the dopings of 10¹⁷ to 10²¹ per cm³ that give the coefficient the carriers' own sign, and leave the Fermi level within 0.5 eV of the gap.", "Doping only moves the Fermi level in the static crystal's bands, which is crude at 10²¹ per cm³. Phonon drag and polarons are left out, and whether the crystal can be so doped or so heated isn't calculated.", "The remaining notes are on the crystal's structure and ground state.", "The gap in r²SCAN is typically 20 to 30% too narrow, by our tests."], "caution": "Some of these results are doubtful; see the notes after them.", "values": {"net_doping_per_cm3": [1e+18, 1e+19, 1e+20, 1e+21], "seebeck_coefficient_microvolt_per_K": {"300 K": [728, 529, 330, 119], "600 K": [757, 559, 359, 152], "900 K": [774, 576, 377, 172]}, "seebeck_coefficient_with_scattering_by_density_of_states_microvolt_per_K": {"300 K": [767, 568, 369, 155], "600 K": [792, 593, 394, 183], "900 K": [799, 601, 401, 192]}, "seebeck_coefficient_by_axis_microvolt_per_K": {"a": {"300 K": [728, 529, 330, 119], "600 K": [757, 559, 359, 152], "900 K": [774, 575, 376, 171]}, "b": {"300 K": [null, null, null, null], "600 K": [null, null, null, null], "900 K": [null, null, null, null]}, "c": {"300 K": [null, null, null, null], "600 K": [null, null, null, null], "900 K": [null, null, null, null]}}, "conductivity_over_relaxation_time_1e18_per_ohm_m_s": {"300 K": [0.011, 0.11, 1.1, 10], "600 K": [0.01, 0.1, 1.0, 10], "900 K": [0.0098, 0.098, 0.98, 9.6]}, "conductivity_over_relaxation_time_by_axis_1e18_per_ohm_m_s": {"a": {"300 K": [0.032, 0.32, 3.1, 31], "600 K": [0.03, 0.3, 3.0, 30], "900 K": [0.029, 0.29, 2.9, 29]}, "b": {"300 K": [null, null, null, null], "600 K": [null, null, null, null], "900 K": [null, null, null, null]}, "c": {"300 K": [null, null, null, null], "600 K": [null, null, null, null], "900 K": [null, null, null, null]}}, "fermi_level_below_the_valence_band_top_eV": {"300 K": [-0.17, -0.11, -0.05, 0.03], "600 K": [-0.37, -0.25, -0.13, 0.01], "900 K": [-0.58, -0.4, -0.22, -0.01]}, "conductivity_mass_in_electron_masses": {"300 K": [2.7, 2.7, 2.7, 2.7], "600 K": [2.8, 2.8, 2.8, 2.8], "900 K": [2.9, 2.9, 2.9, 2.9]}, "seebeck_mass_in_electron_masses": {"300 K": [6.1, 6.1, 6.0, 4.5], "600 K": [3.9, 3.8, 3.8, 3.1], "900 K": [2.9, 2.9, 2.9, 2.5]}, "highest_power_factor_over_relaxation_time_1e10_W_per_m_K2_s": {"300 K": 18, "600 K": 24, "900 K": 29}, "doping_at_that_power_factor_per_cm3": {"300 K": 5e+20, "600 K": 7e+20, "900 K": 8e+20}, "seebeck_coefficient_at_that_power_factor_microvolt_per_K": {"300 K": 189, "600 K": 188, "900 K": 189}, "gap_of_these_bands_eV": 5.04}, "structure": {"cell": {"a": 3.059, "b": 9.286, "c": 4.369}, "sites": [["Al", "1a", 0, 0, 0], ["Al", "2g", 0, 0.3354, 0.0098], ["Al", "2h", 0.5, 0.1653, 0.5042], ["O", "1b", 0, 0.5, 0.8452], ["O", "2h", 0.5, 0.3075, 0.2291], ["N", "1c", 0.5, 0, 0.2529], ["N", "2g", 0, 0.1696, 0.7497]], "relaxed_in": "r²SCAN", "starting_structure": "a calculated one from the Alexandria database"}, "ground_state": {"method": "r²SCAN", "program": "dft", "energy_above_hull_meV_per_atom": 117, "magnetic_order": "none"}, "notes_on_the_results": {"notes": ["The bands are r²SCAN's, corrected by a fit to HSE06's own levels at 84 k-points. Near the edges the fit misses a point that is left out of it by about 6 meV, on average.", "The bands have a gap of 5.04 eV, against a gap of 4.16 eV in r²SCAN with spin–orbit coupling.", "Within 0.3 eV of their top, the valence bands have maxima at Γ (one valley).", "The sums count the calculated bands' states within 1.2 eV of the band edges, with BoltzTraP2's limit on the Fermi function's argument (fd._FD_XMAX) set to 60. For the second set, our script finds the mean squared velocity at each energy in bins of 0.005 meV, on up to eight randomly shifted k-meshes.", "BoltzTraP2 interpolated the bands from 513 k-points that symmetry leaves distinct, and misses further points near the edges by about 1 meV. The crystal's lattice planes lie up to 9.3 Å apart, so each k-point near a band edge was put on a line of 12 across the zone, at right angles to those planes. As a check, the sums were repeated with lines of half as many, and with a Fourier series that is smoother from one line to the next, each time with other random shifts. That changes the given tables of Seebeck coefficients and conductivities by 1% or less, with a coefficient's size taken as at least 86 μV/K and at most 500. The values along an axis are null wherever it conducts under 2% as well as the best, since the fit's errors of a few meV can exceed the bands' own dispersion along it.", "The values without an axis are for grains of all orientations side by side. It can conduct under 5% as well along b and along c as it does at best, so the coefficient there is of little use."]}, "run_times": {"this_property": ["r²SCAN+SOC single point with band energies, 4 runs (11 atoms, 72 k-points): from 6 s (bands at 16 k-points) to 24 s (bands at 54 k-points) on 16 vCPUs, summing to 58 s.", "Gaussian-process model of a hybrid's correction to the bands, 4 runs: 1 to 3 s each on 4 vCPUs (Intel Xeon), summing to 8 s.", "HSE06+SOC single point with band energies, 3 runs (11 atoms, 36 k-points, light settings): from 34 s to 40 s (both of those: bands at 20 k-points) on 16 vCPUs (AMD EPYC), summing to 1.9 min.", "r²SCAN+SOC single point with band energies, 2 runs (11 atoms, 72 k-points, bands at 150 k-points): 22 s each on 16 vCPUs (Intel Xeon).", "BoltzTraP2, band interpolation and Boltzmann transport, 3 runs (11 atoms, 18 bands): from 42 s (332 irreducible k-points) to 44 s (513 irreducible k-points) on 4 vCPUs (AMD EPYC), summing to 2.1 min.", "BoltzTraP2, band interpolation and search for valleys (11 atoms, 18 bands, 219 irreducible k-points): 5 s on 4 vCPUs (AMD EPYC).", "Together these used 67 vCPU-minutes."]}}